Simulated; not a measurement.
{"formula": "La2ScGa", "space_group": "P2_1/m", "property": "optical response and colour of a metal", "method": {"name": "r²SCAN", "program": "dft", "known_error": "In our tests on 21 metals, its reflectance near 633 nm missed the measured one by 4 percentage points in the median, but by 19 to 28 in copper, TiN and AuAl₂, and in an earlier test by 38 in VN."}, "notes": ["The spectrum is that of independent particles, without local fields or spin–orbit coupling. The free electrons' damping isn't calculated, but taken as 0.1 eV. The transitions between bands are smeared by 0.1 eV, and their lifetimes, which would smooth peaks and dips, are left out.", "A reflectance is a flat surface's at normal incidence, and the colour is that of its mirror reflection in daylight. They and ε are means over polarisations. The film is free-standing and has that mean ε, and the sunlight is AM1.5G. The sphere is far smaller than the wavelength, and a value for a range is a mean over photon energy.", "r²SCAN misplaces the f levels of La, so the transitions from or to them are unreliable.", "The lowest plasmon is taken as the first energy at which ε₁ rises through zero with an ε₂ under 2, or under 5 if that zero is sharp. The strongest peak of energy loss can lie far higher. Over 8 eV ε₁ often grazes zero, so the plasmon can be many eV wide, and another zero could have counted. Its energy hasn't been tested against measurement."], "structure": {"cell": {"a": 6.621, "b": 5.116, "c": 6.945, "beta": 109.47}, "sites": [["La", "2e", 0.1203, 0.25, 0.3767], ["La", "2e", 0.6631, 0.25, 0.7606], ["Sc", "2e", 0.2383, 0.25, 0.8992], ["Ga", "2e", 0.6211, 0.25, 0.2605]], "relaxed_in": "r²SCAN", "starting_structure": "a calculated one from the Alexandria database"}, "values": {"unscreened_plasma_energy_of_free_electrons_eV": 1.95, "least_unscreened_plasma_energy_over_polarisations_eV": 1.5, "polarisation_of_plasmon_and_onset": "in the direction in which the crystal conducts best", "lowest_plasmon_eV": 12.42, "interband_onset_eV": null, "reflectance_percent": {"450 nm": 59, "550 nm": 59, "633 nm": 60, "650 nm": 60}, "permittivity_at_633_nm": {"ε1": -3.4, "ε2": 24}, "interband_ε2": {"0.5 eV": 68, "0.75 eV": 54, "1 eV": 43, "1.25 eV": 39, "1.5 eV": 31, "2 eV": 24, "3 eV": 13, "5 eV": 5.4}, "plasmonic_quality_−ε1/ε2_at_633_nm": 0.14, "colour_CIELAB": {"L*": 81, "a*": 0, "b*": 1, "C*": 1}, "sunlight_absorbed_by_an_opaque_piece_percent": 39, "daylight_through_a_10_nm_film_percent": 20, "width_of_hyperbolic_range_eV": 0.0, "absorption_of_a_small_sphere_in_water_um2_per_um3": {"400 to 700 nm": 15, "700 to 1350 nm": 4.2}, "mean_interband_ε2_from_800_to_2500_nm": 45}, "ground_state": {"method": "r²SCAN", "program": "dft", "energy_above_hull_meV_per_atom": 59, "magnetic_order": "none"}, "notes_on_the_results": {"notes": ["The free electrons' plasma energy is 1.95 eV (2.2 at 41° from a, 2.1 along b and 1.5 at 21° from c). The plasmon is given for light polarised in the direction in which the crystal conducts best. That polarisation's ε₁ first rises through zero at 0.29 eV, but with an ε₂ of 101 that is too damped to count as a plasmon. The lowest zero that is sharp, or has little loss, is the plasmon at 12.42 eV.", "For light polarised in the direction in which the crystal conducts best, the ε₂ of the transitions between bands is already over 1 at 0.3 eV, the lowest energy that is looked at, so no onset is given. A clear window, in which it stays under 1 just above the plasmon, is looked for only where the plasmon lies under 5 eV.", "At 633 nm, depending on the polarisation, the reflectance runs from 58 to 61%, a contrast of 2 points by the unrounded values.", "The absorption of a small sphere of it in water has no strong, clear peak between 0.5 and 5 eV, but rises to 90 μm² per μm³ by 5 eV. The sphere's plasmon needs ε₁ near −3.5 and a small ε₂.", "From 1.22 eV to 1.87 eV, ε₁ is negative for one polarisation and positive for another. But to count as hyperbolic it has to be larger in size than ε₂ in both, and no such range is 0.05 eV wide. Within that stretch it comes nearest at 1.33 eV, where ε is −4.8 + 37i at 46° from c and 4.6 + 36i along b."]}, "run_times": {"this_property": ["r²SCAN single point with independent-particle optics (8 atoms, 294 k-points, 147-point k-mesh for the optics, 166 bands, k·p interpolation between the k-points): 2.2 min on 4 vCPUs (AMD EPYC)."]}}